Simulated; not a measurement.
{"formula": "Tb6PuO12", "space_group": "R-3", "property": "magnetic ground state among collinear orders", "method": {"name": "r²SCAN", "program": "our DFT code", "known_error": "On compounds of Ce, Yb and the actinides in our tests, it told rightly whether a magnet has a net moment or is an antiferromagnet in 29 of 41, and gave moments to 30 of 43 that have no magnetic order."}, "notes": ["The moments are spins alone, and a site's is that within a sphere whose radius is about 0.4 of its atom's shortest bond.", "A label such as O2 counts that element's sites, in the structure's order.", "Tb is calculated as trivalent, with its 4f electrons held in the core, so their moment and levels are left out. Its PAW file is pslibrary's, regenerated with an added f projector that was set by agreement with VASP.", "Tb's filled 4f level can really lie above the anions' bands, and narrow the gap greatly.", "A partly filled 5f shell has several states in r²SCAN, and a calculation can end in one that is up to 0.1 eV per atom above the lowest, with another gap and another ranking of the magnetic orders.", "The moments on plutonium are the spins alone, without the orbital moment, which opposes the spin and is usually as large or larger. The real moments on plutonium, and their order, may be quite different, or they may vanish.", "r²SCAN puts the filled 5f levels of plutonium too high and the empty ones too low, so the real gap may be much wider than r²SCAN's, as it was by 1.5 to 2 eV in our tests of three dioxides."], "caution": "Some of these results are doubtful; see the notes after them.", "values": {"magnetic_order_without_4f_moments": "ferromagnetic", "kind_of_order_is_decided_in_this_method": false, "net_moment_without_4f_moments_μB_per_formula_unit": 2.0, "magnetisation_without_4f_moments_T": 0.087, "site_moments_without_4f_moments_μB": {"Pu": 2.06, "O2": -0.07}, "list_of_orders": [{"order": "parallel spins", "energy_meV_per_magnetic_atom": 0}, {"order": "spins opposed in 1/3 of the Pu–Pu pairs at 6.55 Å", "energy_meV_per_magnetic_atom": 0.9}, {"order": "spins opposed in 2/3 of the Pu–Pu pairs at 6.55 Å", "energy_meV_per_magnetic_atom": 1.4}, {"order": "spins opposed in all of the Pu–Pu pairs at 6.55 Å", "energy_meV_per_magnetic_atom": 1.9}]}, "structure": {"cell": {"a": 9.949, "c": 9.421}, "sites": [["Tb", "18f", 0.0398, 0.2528, 0.6417], ["Pu", "3a", 0, 0, 0], ["O", "18f", 0.032, 0.2218, 0.3992], ["O", "18f", 0.0393, 0.1952, 0.8878]], "relaxed_in": "r²SCAN", "starting_structure": "a calculated one from the Alexandria database"}, "ground_state": {"method": "r²SCAN", "program": "our DFT code", "energy_above_hull_meV_per_atom": 0}, "notes_on_the_results": {"notes": ["By their coarse meshes of k-points, the list's energies can be several meV off.", "The magnetic order is undecided, since the lowest states are too close to rank with confidence. One of them has opposed spins and no net moment, and the values are for another.", "This is the lowest state found from five collinear starts. The list's distances and energies, per Pu, are from rougher runs with fewer k-points, on the structure relaxed from parallel spins. With the full k-points, and relaxed only where that promised a gain, the best other state lies 0.7 meV per Pu higher. In the rougher runs, an opposed order at +1.9 meV per Pu has a gap in r²SCAN that is 0.06 eV wider than parallel spins'. The list leaves out the state without moments, which lies at +329.", "Its bands and formation energy have no values with spin–orbit coupling, since VASP, which has to add it for this crystal, doesn't find our DFT code's gap, or its lack of one."]}}